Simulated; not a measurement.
{"formula": "PrRu4P12", "space_group": "Im-3", "property": "relaxed structure and ground state", "method": {"name": "AM05", "program": "VASP 6.6.1", "in_general": "The crystal is relaxed with density functional theory in VASP, a plane-wave PAW code, using AM05, a GGA functional, with spin. DFT starts from a learned potential's guess (PET-MAD or PET-OMat) where that lies near the starting structure, and from the starting structure too where the guess goes far. A few collinear magnetic orders are tried wherever a moment survives, and the relaxation keeps the starting symmetry unless such an order lowers it. All this is at 0 K, for perfectly ordered crystals, without zero-point energy, spin–orbit coupling, a Hubbard U or long-range dispersion forces. VASP gives the energies, forces and stresses, and our own optimiser moves the atoms and the cell, with the stress corrected for the finite cutoff.", "caveats": ["Holding 4f in the core can leave false steps in formation energy against La and Lu, which keep it in the valence. We haven't measured them in AM05. A frozen 4f shell overstates the lanthanides' contraction. In our r²SCAN tests against measured cells, insulators' volumes were typically 2% too large with Pr or Nd and 1 to 2% too small with Dy to Tm, against 0.5% too large with Y, La or Lu.", "Our PAW files hold the 4f electrons of Pr in the core, as those of a trivalent ion, so its 4f moments and levels are left out unless a method treats that shell by name."]}, "notes": ["Pr is calculated as trivalent, with its 4f electrons held in the core, so their moment and levels are left out.", "Holding 4f in the core can leave false steps in formation energy against La and Lu, which keep it in the valence. We haven't measured them in AM05. A frozen 4f shell overstates the lanthanides' contraction. In our r²SCAN tests against measured cells, insulators' volumes were typically 2% too large with Pr or Nd and 1 to 2% too small with Dy to Tm, against 0.5% too large with Y, La or Lu."], "values": {"volume_Å3_per_atom": 15.11, "density_g_per_cm3": 5.93, "formation_energy_eV_per_atom": -0.75, "band_gap_eV": 0.0, "magnetic_order_without_4f_moments": "none"}, "structure": {"cell": {"a": 8.009}, "sites": [["Pr", "2a", 0, 0, 0], ["Ru", "8c", 0.25, 0.25, 0.25], ["P", "24g", 0, 0.1448, 0.3576]], "relaxed_in": "AM05", "starting_structure": "a calculated one from the Materials Project", "before_relaxation": {"space_group": "Im-3", "cell": {"a": 8.072}, "sites": [["Pr", "2a", 0, 0, 0], ["Ru", "8c", 0.25, 0.25, 0.25], ["P", "24g", 0, 0.1434, 0.3584]]}}, "notes_on_the_results": {"notes": ["Relaxed PrRu₄P₁₂: space group Im-3, 17 atoms in the primitive cell, 15.11 Å³ per atom, 5.93 g/cm³", "Neighbours: Pr has 12 P at 3.09 Å and 8 Ru at 3.47 Å. Ru has 6 P at 2.34 Å and 2 Pr at 3.47 Å [RuP₆ octahedron, angles 82 to 98°]. P has 2 P at 2.28 and 2.32 Å, 2 Ru at 2.34 Å and 1 Pr at 3.09 Å.", "Formation energy: −0.750 eV per atom, from double hcp Pr (space group P6_3/mmc), hcp Ru (space group P6_3/mmc) and black P (space group Cmce; measured enthalpies usually start from red P or else from white P, which lies higher).", "Magnetism: no moments survive from a start with parallel spins. Pr's 4f moment is left out, since its 4f electrons are held in the core.", "Band gap (AM05): none, so it is a metal. The density of states at the Fermi level, averaged over about 0.1 eV, is 0.26 per eV per atom."]}, "run_times": {"this_calculation": ["The learned potential PET-OMat, first guess at the structure, which DFT may not use (17 atoms): 8 s on 4 vCPUs (AMD EPYC).", "VASP, AM05 single point, 2 runs (17 atoms): 37 s (3×3×3 k-mesh, spin-polarised, light settings) and 51 s (6×6×6 k-mesh) on 32 vCPUs.", "The learned potential PET-OMat, finite-difference Hessian to precondition DFT's relaxation (17 atoms): 19 s on 4 vCPUs (AMD EPYC).", "VASP, AM05 relaxation (17 atoms, 5×5×5 k-mesh, 4 steps): 96 s on 32 vCPUs (AMD EPYC).", "VASP, AM05 single point with band energies (17 atoms, 6×6×6 k-mesh, bands at 35 k-points): 66 s on 32 vCPUs (Intel Xeon).", "Together these used 2.3 vCPU-hours."]}}